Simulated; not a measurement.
{"formula": "LiBH4", "space_group": "Ama2", "property": "electric field gradients and quadrupole couplings", "method": {"name": "r²SCAN", "program": "dft", "known_error": "In our tests on 74 crystals, 83 quadrupole couplings of various elements lay typically 10% from the measured ones, and within 25% four times in five, though small ones can be far off."}, "notes": ["The gradients are for atoms at rest. Vzz is the tensor's principal value of largest size. A coupling is the size of eQVzz/h, for the isotope's tabulated quadrupole moment Q (Stone, IAEA, INDC(NDS)-0833, 2021). A site's number counts its element's sites in the structure's order.", "Our tests had no ²H.", "The remaining notes are on the crystal's structure and ground state.", "A real form can lie above another if it is made at high pressure or temperature. DFT can also misrank two forms, as r²SCAN puts rutile above anatase, and hcp Co above bcc.", "The gap in r²SCAN is typically 20 to 30% too narrow, by our tests."], "caution": "Some of these results are doubtful; see the notes after them.", "values": {"sites": {"Li": {"Vzz_1e21_V_per_m2": -0.027, "asymmetry": 0.05, "isotope": "7Li", "quadrupole_coupling_size_MHz": 0.026, "highest_NQR_line_MHz": 0.013}, "B": {"Vzz_1e21_V_per_m2": 0.2, "asymmetry": 0.94, "Vzz_axis": "at 27° to the line to its nearest atom, an H", "isotope": "11B", "quadrupole_coupling_size_MHz": 0.198, "highest_NQR_line_MHz": 0.112}, "H1": {"Vzz_1e21_V_per_m2": 1.78, "asymmetry": 0.06, "isotope": "2H", "quadrupole_coupling_size_MHz": 0.123, "highest_NQR_line_MHz": 0.094}, "H2": {"Vzz_1e21_V_per_m2": 1.84, "asymmetry": 0.11, "isotope": "2H", "quadrupole_coupling_size_MHz": 0.127, "highest_NQR_line_MHz": 0.099}, "H3": {"Vzz_1e21_V_per_m2": 1.75, "asymmetry": 0.13, "isotope": "2H", "quadrupole_coupling_size_MHz": 0.121, "highest_NQR_line_MHz": 0.095}}}, "structure": {"cell": {"a": 6.275, "b": 5.653, "c": 5.642}, "sites": [["Li", "4a", 0, 0, 0], ["B", "4b", 0.25, 0.2359, 0.2385], ["H", "4b", 0.25, 0.0206, 0.2398], ["H", "4b", 0.25, 0.2878, 0.4473], ["H", "8c", 0.0922, 0.3152, 0.1408]], "relaxed_in": "r²SCAN", "starting_structure": "a calculated one from the Materials Project"}, "ground_state": {"method": "r²SCAN", "program": "dft", "energy_above_hull_meV_per_atom": 20, "magnetic_order": "none"}, "notes_on_the_results": {"notes": ["By Löwdin's projections, B's p orbital along the axis of Vzz holds 0.99 electrons, and the two across it 0.97 each on average. These counts move charge from anions to cations, so they compare only between sites with like neighbours, and to about 0.03 electron. In our tests an imbalance of under 0.2 electron followed the gradient poorly.", "Where the asymmetry is near 1, Vzz's sign and axis say little.", "The remaining notes are on the crystal's structure and ground state.", "The crystal lies 20 meV per atom above another structure of this formula, one from the Materials Project in space group Pnma."]}, "run_times": {"this_property": ["r²SCAN single point with electric field gradients (12 atoms, 392 k-points): 8 s on 4 vCPUs (AMD EPYC).", "r²SCAN single point (12 atoms, 392 k-points): 8 s on 4 vCPUs (AMD EPYC).", "Together these used 64 vCPU-seconds."]}}